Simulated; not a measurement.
{"formula": "Y3Pd3InAl2", "space_group": "Amm2", "property": "orbital make-up of the electronic states", "method": {"name": "r²SCAN, with Löwdin's projections of the states", "program": "our DFT code", "known_error": "In our tests on 61 crystals, our DFT code and VASP agreed within 0.05 eV on a centre and 1 point on a share nine times in ten, but another choice of orbitals often changes a share by 10 to 60% of itself, and typically moves a centre by 0.1 eV, or by 0.3 for an early metal's d and 0.7 for a metal's p."}, "notes": ["Our DFT code projects the states on free atoms' orbitals, made orthogonal by Löwdin's method, and our own script averages over energy, so counts and shares are approximate.", "A shell's centre is the mean energy of the middle 80% of its filled states, over all its element's atoms, and its marks are the means around their 10% and 90% points. Its count includes its share of the bonds, so a formally empty shell has one too.", "Energies are from the Fermi level, and states are counted down to −12 eV, or −17 for Y 4d, In 5s, In 5p and Al 3p. A shell may have gaps between its marks, so its centre is a mean and needn't be a level. Weight in a distant band can pull a mark far out, and the centre too.", "Densities of states are of both spins, and are converged to about 5%, except beside narrow peaks and in dips. Those at the Fermi level are averaged over about 0.1 eV, so beside a steep edge they take in its tail.", "The rest of the states lies in shells that aren't named, such as most elements' outer s, or in no orbital, as between the atoms. Most metals' empty p shells aren't projected on, so their neighbours' counts and shares take in part of that weight.", "The d shell of Y is wide enough to take in part of the neighbours' states, so its weight in the filled states and at the Fermi level can be too high.", "These states are calculated without spin–orbit coupling, which would split In 5p."], "structure": {"cell": {"a": 3.949, "b": 12.589, "c": 7.431}, "sites": [["Y", "2a", 0, 0, 0], ["Y", "4d", 0, 0.2087, 0.3821], ["Pd", "2a", 0, 0, 0.6106], ["Pd", "4e", 0.5, 0.1713, 0.082], ["In", "2b", 0.5, 0, 0.3436], ["Al", "4e", 0.5, 0.1208, 0.7114]], "relaxed_in": "r²SCAN", "starting_structure": "a calculated one, made by putting other elements into a structure from the Materials Project or the Crystallography Open Database and relaxing it with the learned potential PET-OMat"}, "values": {"filled_shells": {"Y 4d": {"electrons_per_atom": 2.0, "centre_eV": -2.3, "lower_mark_eV": -5.2, "upper_mark_eV": -0.2}, "Pd 4d": {"electrons_per_atom": 9.3, "centre_eV": -3.6, "lower_mark_eV": -4.5, "upper_mark_eV": -2.6}, "In 5s": {"electrons_per_atom": 1.1, "centre_eV": -5.88, "lower_mark_eV": -8.0, "upper_mark_eV": -1.8}, "In 5p": {"electrons_per_atom": 2.3, "centre_eV": -2.47, "lower_mark_eV": -5.5, "upper_mark_eV": -0.4}, "Al 3p": {"electrons_per_atom": 2.3, "centre_eV": -2.53, "lower_mark_eV": -5.5, "upper_mark_eV": -0.4}}, "states_at_the_fermi_level_per_eV_per_atom": 0.66, "mean_states_per_eV_per_atom_in_ranges_from_the_fermi_level": {"−1.5 to 0 eV": 0.5, "−0.3 to 0 eV": 0.63, "0 to 0.3 eV": 0.67, "0 to 1.5 eV": 0.47}, "shares_at_the_fermi_level_percent": {"Y 4d": 45, "Al 3p": 22, "In 5p": 11, "Pd 4d": 9, "In 5s": 1, "the rest": 12}, "states_at_the_fermi_level_per_eV_per_atom_of_its_element": {"Y 4d": 0.89, "Pd 4d": 0.18, "In 5s": 0.033, "In 5p": 0.66, "Al 3p": 0.64}}, "ground_state": {"method": "r²SCAN", "program": "our DFT code", "energy_above_hull_meV_per_atom": 12, "magnetic_order": "none"}, "notes_on_the_results": {"notes": ["Within 1.5 eV of the Fermi level the density of states, per eV and atom and averaged over about 0.1 eV, is highest (0.68) at +0.15 eV. It stays above half of that from −1.28 to +0.78 eV. Within 1.5 eV of the Fermi level it is lowest (0.23) at the lower end of that range."]}, "run_times": {"this_property": ["Our DFT code, r²SCAN single point with density of states (9 atoms, 324 k-points, 2,057-point k-mesh for the density of states): 50 s on 16 vCPUs (AMD EPYC)."]}}